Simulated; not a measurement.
{"formula": "V0.5Ti0.5N", "space_group": "Fm-3m", "property": "random alloy", "of": {"alloy": "V1-xTixN", "x": 0.5}, "method": {"name": "r²SCAN on a special quasirandom cell of 64 atoms, at 0 K and without the entropy of mixing", "program": "The DFT code, and icet 4.0 for the arrangement", "known_error": "We have no test on such alloys, and in our tests on eight alloys of two metals, the mixing energy missed the measured or fitted one by 17 meV per atom on average, and by 48 in Cu–Au."}, "notes": ["The cell's spins were started in the antiferromagnetic order that was found for VN. No other start was tried, so a lower state may exist, and a real alloy's spins may be disordered. The mixing energy is taken from each end member's own lowest state, which for TiN has no moments.", "In our tests on metals, r²SCAN made strong magnets' moments 14% too large on average, and gave moments to many that have no magnetic order, which can also shift a mixing energy.", "Without a U, r²SCAN's gap in a compound with moments on an open d shell can be several times too narrow, or missing.", "The distances are means over each shared site's 6 nearest atoms.", "The formation energy is relative to bcc V, ω-Ti (lower in r²SCAN than its usual form) and N₂ molecules."], "caution": "Some of these results are doubtful; see the notes after them.", "structure": {"cell": {"a": 4.2}, "sites": [[{"V": 0.5, "Ti": 0.5}, "4a", 0, 0, 0], ["N", "4b", 0.5, 0.5, 0.5]], "relaxed_in": "r²SCAN", "starting_structure": "one between the relaxed VN and TiN, both begun in the structure of VN, which is a measured one from the Crystallography Open Database"}, "values": {"mixing_energy_meV_per_atom": -17.3, "interaction_parameter_eV_per_shared_site": -0.138, "formation_energy_eV_per_atom": -1.6, "net_spin_moment_μB_per_atom": null, "mean_sizes_of_spin_moments_in_atomic_spheres_μB": {"V": 1.26, "Ti": 0.07}, "density_g_per_cm3": 5.68, "volume_Å3_per_atom": 9.26, "volume_above_vegards_law_percent": 0.7, "mean_nearest_neighbour_distances_Å": {"V–N": 2.11, "Ti–N": 2.1}}, "ground_state": {"method": "r²SCAN", "program": "dft", "energy_above_hull_meV_per_atom": 49}, "notes_on_the_results": {"notes": ["By a learned potential, VN would distort in this structure and gain 23 meV per atom. Its energy and volume leave that out, while the alloy's cell was free to distort, so the mixing energy may be too low, and the departure from Vegard's law may be the distortion's.", "Among measured and predicted phases the hull is of TiN (Fm-3m) and VN (P-6m2), and lies 66 meV per atom below the end members in this structure, from which the mixing energy is taken.", "The mixing energy takes the end members on the cell's own k-points, and would be −17.5 meV per atom with them on their usual meshes. In our tests on small cells of metals, the k-points left errors of up to 4 meV per atom in the mixing energy.", "The structure is the supercell's average, in VN's symmetry, and the atoms lie up to 0.10 Å from its sites. A learned potential took the relaxation's first steps, and DFT finished it.", "Another structure of this formula, one from the Materials Project in space group R-3m, lies 22 meV per atom below the crystal. That structure has a formation energy of −1.622 eV per atom and 9.3 Å³ per atom, and is listed with 4 atoms in its primitive cell. On its own mesh of k-points, that structure's gap is zero in r²SCAN (a full calculation may find another magnetic order, and a gap that differs by about 1 eV).", "The cell's net moment of 0.01 μB per atom doesn't count as a value, since it may depend on this one arrangement, and on how its spins were started."]}, "run_times": {"this_property": ["r²SCAN single point, 14 runs: from 1 s (2 atoms, 16×16×16 k-mesh, light settings) to 51 s (4 atoms, 2,048 k-points, spin-polarised, light settings) on 4 vCPUs (AMD EPYC), summing to 2.6 min.", "r²SCAN single point, 5 runs (spin-polarised): from 15 s (8 atoms, 1,024 k-points, light settings) to 74 min (64 atoms, 180 k-points) on 16 vCPUs (AMD EPYC), summing to 76 min.", "r²SCAN relaxation, 8 runs: from 3 s (2 atoms, 17×17×17 k-mesh, 4 steps) to 36 s (2 atoms, 23×23×23 k-mesh, spin-polarised, 5 steps) on 4 vCPUs (AMD EPYC), summing to 2.4 min.", "r²SCAN relaxation, 7 runs (spin-polarised): from 12 s (8 atoms, 600 k-points, 6 steps) to 46 min (64 atoms, 72 k-points, 6 steps) on 16 vCPUs (AMD EPYC), summing to 51 min.", "r²SCAN relaxation, with its SCF unconverged (2 atoms, 17×17×17 k-mesh, spin-polarised, 4 steps): 34 s on 4 vCPUs (AMD EPYC).", "r²SCAN single point with band energies (4 atoms, 6,912 k-points, bands at 499 k-points, spin-polarised): 19 s on 16 vCPUs (Intel Xeon).", "r²SCAN single point with band energies (2 atoms, 13×13×13 k-mesh, bands at 332 k-points): 2 s on 4 vCPUs (AMD EPYC).", "The learned potential PET-MAD, first guess at the structure, which DFT may not use (2 atoms): 15 s on 4 vCPUs (Intel Xeon).", "The learned potential PET-OMat, relaxations of the shaken end members, with the choice of their supercell (64 atoms): 32 s on 4 vCPUs (Intel Xeon).", "icet and the learned potential PET-OMat, search for a special quasirandom structure, and its relaxation to start DFT from (64 atoms): 34 s on 4 vCPUs (Intel Xeon).", "r²SCAN relaxation, unconverged (64 atoms, 72 k-points, spin-polarised, 6 steps): 29 min on 16 vCPUs (AMD EPYC).", "Together these used 42 vCPU-hours.", "Its runs, timed or not, include those on its pure end members."]}}